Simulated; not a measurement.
{"formula": "Zn2Ge3O8", "space_group": "P4_332", "property": "Seebeck coefficient against doping and temperature", "of": {"carriers": "holes"}, "method": {"name": "Boltzmann equation at a constant relaxation time, on HSE06's bands with spin–orbit coupling, as our own script fitted them to its levels and r²SCAN's", "program": "The DFT code and BoltzTraP2 26.3.1", "known_error": "In our only tests with gaps over 1 eV in r²SCAN, on three oxides and TiCoSb, whose gaps reach 2.2 eV, it fell short of all 14 measured coefficients, typically by a third."}, "notes": ["BoltzTraP2 interpolated the bands from 26 k-points that symmetry leaves distinct, and misses further points near the edges by about 6 meV.", "Each mass is that of one parabolic band with as many holes and the same conductivity or Seebeck coefficient.", "While one sign of carrier conducts, the coefficient depends on how the relaxation time changes with energy, and not on its length. The second set of values has scattering in proportion to the density of states, which in doped crystals missed measurements by more, nearly always falling short, and sometimes had the wrong sign.", "Doping only moves the Fermi level in the static crystal's bands, which is crude at 10²¹ per cm³. Phonon drag and polarons are left out, and whether the crystal can be so doped or so heated isn't calculated.", "The remaining notes are on the crystal's structure and ground state.", "The gap in r²SCAN is typically 20 to 30% too narrow, by our tests."], "caution": "Some of these results are doubtful; see the notes after them.", "structure": {"cell": {"a": 8.217}, "sites": [["Zn", "8c", 0.0026, 0.0026, 0.0026], ["Ge", "12d", 0.125, 0.3714, 0.8786], ["O", "8c", 0.3877, 0.3877, 0.3877], ["O", "24e", 0.0986, 0.1394, 0.3959]], "relaxed_in": "r²SCAN", "starting_structure": "a calculated one from the Materials Project"}, "values": {"net_doping_per_cm3": [1e+18, 1e+19, 1e+20, 1e+21], "seebeck_coefficient_microvolt_per_K": {"300 K": [714, 516, 321, 146], "600 K": [816, 618, 420, 227], "900 K": [867, 669, 471, 275]}, "seebeck_coefficient_with_scattering_by_density_of_states_microvolt_per_K": {"300 K": [623, 425, 229, 52], "600 K": [740, 541, 344, 151], "900 K": [804, 606, 408, 213]}, "conductivity_over_relaxation_time_1e18_per_ohm_m_s": {"300 K": [0.0066, 0.066, 0.64, 4.7], "600 K": [0.0029, 0.029, 0.28, 2.5], "900 K": [0.0019, 0.019, 0.19, 1.8]}, "fermi_level_below_the_valence_band_top_eV": {"300 K": [-0.16, -0.1, -0.04, 0.03], "600 K": [-0.39, -0.27, -0.15, -0.03], "900 K": [-0.65, -0.47, -0.29, -0.11]}, "conductivity_mass_in_electron_masses": {"300 K": [4.2, 4.3, 4.4, 5.9], "600 K": [9.8, 9.8, 9.9, 11], "900 K": [15, 15, 15, 16]}, "seebeck_mass_in_electron_masses": {"300 K": [5.5, 5.5, 5.6, 5.9], "600 K": [6.1, 6.1, 6.1, 6.0], "900 K": [6.0, 6.0, 6.0, 6.0]}, "highest_power_factor_over_relaxation_time_1e10_W_per_m_K2_s": {"300 K": 11, "600 K": 13, "900 K": 13}, "doping_at_that_power_factor_per_cm3": {"300 K": 6e+20, "600 K": 1e+21, "900 K": 1e+21}, "seebeck_coefficient_at_that_power_factor_microvolt_per_K": {"300 K": 178, "600 K": 227, "900 K": 275}, "gap_of_these_bands_eV": 4.56}, "ground_state": {"method": "r²SCAN", "program": "dft", "energy_above_hull_meV_per_atom": 5, "magnetic_order": "none"}, "notes_on_the_results": {"notes": ["The bands are r²SCAN's, corrected by a fit to HSE06's own levels at 29 k-points. Near the edges the fit misses a point that is left out of it by about 5 meV, on average.", "The bands have a gap of 4.56 eV, against a gap of 3.35 eV in r²SCAN with spin–orbit coupling.", "Within 0.3 eV of their top, the valence bands have maxima at M (3 valleys), at M (3 valleys, 0.04 eV lower), at Γ (one valley, shared by 5 bands of one spin, 0.07 eV lower), at R (one valley, 0.07 eV lower) and further off at other points. Near the valence band's top the fit misses one of HSE06's own levels by 28 meV, so a valley there may be only the fit's, and the holes' masses and coefficients may be well off. Valleys with a barrier of under 15 meV between them count as one. Where the coupling parts the spins, a valley that is named for a point may lie beside it.", "The highest power factor is sought among the dopings of 10¹⁷ to 10²¹ per cm³ that give the coefficient the carriers' own sign, and leave the Fermi level within 0.5 eV of the gap. At 600 and 900 K it is still rising at one of those limits."]}, "run_times": {"this_property": ["r²SCAN+SOC single point with band energies, 4 runs (52 atoms, 3×3×3 k-mesh): from 36 s (bands at 4 k-points) to 2.4 min (bands at 36 k-points) on 16 vCPUs (AMD EPYC), summing to 4.9 min.", "Gaussian-process model of a hybrid's correction to the bands, 3 runs: 1 to 2 s each on 4 vCPUs (AMD EPYC), summing to 4 s.", "HSE06+SOC single point with band energies, 5 runs (52 atoms, 2×2×2 k-mesh, light settings): from 12 min (bands at 3 k-points) to 23 min (bands at 6 k-points) on 8 vCPUs (AMD EPYC), summing to 94 min.", "BoltzTraP2, band interpolation and Boltzmann transport (52 atoms, 68 bands, 26 irreducible k-points): 8 s on 4 vCPUs (AMD EPYC).", "BoltzTraP2, band interpolation and search for valleys (52 atoms, 68 bands, 26 irreducible k-points): 3 s on 4 vCPUs (AMD EPYC).", "Together these used 14 vCPU-hours."]}}